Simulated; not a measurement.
{"formula": "TaNiAs", "space_group": "Pnma", "property": "relaxed structure and formation energy", "method": {"name": "r²SCAN", "program": "dft", "known_error": "On compounds other than oxides and halides in our tests, it missed measured formation enthalpies by 0.06 eV per atom and volumes by 1.6% on average. Its competing phases and elements may have used one too. Put on one zero, their energies agreed within 0.13 meV per atom in nine of ten, but about one magnetic run in fifty ended in another state."}, "notes": ["A learned potential took the relaxation's first steps, and DFT finished it. No distortion of lower symmetry was looked for, except any that an order of spins or orbitals brings, so the crystal may be unstable against one.", "The values with spin–orbit coupling rest on a further run, with no atom moved. All the others leave it out.", "The hull is built from a list of measured and predicted phases of these elements, in the same method. Most of those were relaxed by a learned potential and then loosely by DFT, which in a few left the potential's cell as it was.", "In our tests the cohesive energies of 22 transition metals missed by 0.4 eV per atom on average, and a compound carries its elements' errors in proportion.", "The states at the Fermi level are averaged over about 0.1 eV.", "The formation energy is relative to bcc Ta, ferromagnetic fcc Ni and black As (not its usual form).", "Our list of phases has no other structure of this formula, so none was compared."], "structure": {"cell": {"a": 6.301, "b": 3.664, "c": 7.289}, "sites": [["Ta", "4c", 0.0151, 0.25, 0.161], ["Ni", "4c", 0.1654, 0.25, 0.5788], ["As", "4c", 0.2937, 0.25, 0.8815]], "relaxed_in": "r²SCAN", "before_relaxation": {"source": "a calculated one from the Materials Project", "space_group": "Pnma", "cell": {"a": 6.291, "b": 3.703, "c": 7.302}, "sites": [["Ta", "4c", 0.0194, 0.25, 0.1615], ["Ni", "4c", 0.1573, 0.25, 0.5724], ["As", "4c", 0.2861, 0.25, 0.8762]]}}, "values": {"formation_energy_eV_per_atom": -0.451, "energy_above_hull_meV_per_atom": 36, "cohesive_energy_eV_per_atom": 5.61, "band_gap_eV": 0.0, "states_at_fermi_level_per_eV_per_atom": 0.12, "unenhanced_sommerfeld_coefficient_mJ_per_K2_per_mol_of_atoms": 0.28, "density_g_per_cm3": 12.41, "volume_Å3_per_atom": 14.03, "magnetic_order": "none", "formation_energy_with_spin_orbit_eV_per_atom": -0.45, "band_gap_with_spin_orbit_eV": 0.0, "states_at_fermi_level_with_spin_orbit_per_eV_per_atom": 0.1, "dimensions_of_bonding": 3, "is_polar": false, "nearest_neighbours_Å": {"Ni–As": 2.34, "Ta–As": 2.69}, "neighbours": {"Ta": "5 As (3 at 2.69 and 2 at 2.72 Å), 6 Ni at 2.79 to 3.19 Å and 4 Ta (2 at 2.98 and 2 at 3.41 Å) [1 more As at 3.61 Å]", "Ni": "4 As (2 at 2.34, 1 at 2.35 and 1 at 2.36 Å), 6 Ta at 2.79 to 3.19 Å and 2 Ni at 3.00 Å", "As": "4 Ni (2 at 2.34, 1 at 2.35 and 1 at 2.36 Å) and 5 Ta (3 at 2.69 and 2 at 2.72 Å)"}, "lowest_mixture_of_other_formulas": [{"formula": "TaAs", "space_group": "I4_1md", "share_of_atoms": 0.514, "formation_energy_eV_per_atom": -0.636, "structure_is_from": "the Materials Project"}, {"formula": "TaNi3", "space_group": "I4/mmm", "share_of_atoms": 0.305, "formation_energy_eV_per_atom": -0.341, "structure_is_from": "the Materials Project"}, {"formula": "Ni11As8", "space_group": "P4_12_12", "share_of_atoms": 0.181, "formation_energy_eV_per_atom": -0.309, "structure_is_from": "the Materials Project"}], "energy_above_that_mixture_meV_per_atom": 36}, "notes_on_the_results": {"notes": ["Through its 5 As, Ta shares edges with 6 Ta and 6 Ni, and corners with 8 Ta (Ta–As–Ta 135 to 137°) and 8 Ni. Through its 4 As, Ni shares edges with 6 Ta and 2 Ni, and corners with 8 Ta and 8 Ni (Ni–As–Ni 103 to 128°).", "The relaxed crystal is itself among the listed phases, one from the Materials Project, and the Materials Project or the COD lists a sample in its space group.", "No lower state came from starting with parallel spins.", "It has no gap, as the valence and conduction bands overlap, by at least 0.45 eV.", "With spin–orbit coupling it has no gap, as the valence and conduction bands overlap by at least 0.26 eV. Without it there is none, as they overlap by at least 0.45 eV. The two overlaps come from different k-points, so a change in them needn't all be the coupling's."]}, "run_times": {"relaxation_and_ground_state": ["r²SCAN single point, 5 runs (12 atoms): from 15 s (48 k-points, spin-polarised) to 32 s (500 k-points) on 4 vCPUs (AMD EPYC), summing to 1.8 min.", "r²SCAN relaxation (12 atoms, 224 k-points, 6 steps): 8 s on 16 vCPUs (AMD EPYC).", "r²SCAN single point with band energies, 2 runs (12 atoms, 270 k-points): 12 s (bands at 246 k-points) and 24 s (bands at 718 k-points) on 16 vCPUs (AMD EPYC).", "r²SCAN single point with band energies, 2 runs (12 atoms, 270 k-points): 19 s (bands at 37 k-points) and 20 s (bands at 42 k-points) on 4 vCPUs (AMD EPYC).", "r²SCAN single point with density of states (12 atoms, 108 k-points, 864-point k-mesh for the density of states): 9 s on 16 vCPUs (AMD EPYC).", "r²SCAN+SOC single point with density of states (12 atoms, 108 k-points, 864-point k-mesh for the density of states): 2.1 min on 16 vCPUs (AMD EPYC).", "r²SCAN+SOC single point with band energies (12 atoms, 108 k-points, bands at 16 k-points): 14 s on 16 vCPUs (AMD EPYC).", "Together these used 62 vCPU-minutes."]}}